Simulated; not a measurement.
{"formula": "Cu2AuAl", "space_group": "Pmmn", "property": "Mössbauer parameters", "of": {"nucleus": "197Au"}, "method": {"name": "r²SCAN", "program": "our DFT code", "known_error": "Those of linear gold(I) were 11 to 38% too small, and those of square-planar gold(III) up to 1.9 mm/s off, most of all where the measured one is near zero."}, "notes": ["Spin–orbit coupling is left out, which can move the gradients at and beside Au. In our tests it moved some heavy elements' by next to nothing, and Bi's in Bi₂Se₃ by over half.", "The line was fitted to shifts from −1.47 to +2.45 mm/s, so one outside that range may be further off."], "structure": {"origin_choice": 2, "cell": {"a": 4.317, "b": 5.314, "c": 4.742}, "sites": [["Cu", "4e", 0.25, 0.0026, 0.1477], ["Au", "2a", 0.25, 0.25, 0.6468], ["Al", "2b", 0.25, 0.75, 0.6759]], "relaxed_in": "r²SCAN", "starting_structure": "a guess, made by putting other elements into another crystal's structure, and relaxing or resizing it with learned potentials"}, "values": {"sites": {"Au": {"isomer_shift_mm_per_s": null, "quadrupole_splitting_mm_per_s": -1.35, "Vzz_1e21_V_per_m2": -12.6, "asymmetry": 0.25, "Vzz_axis": "along c"}}}, "ground_state": {"method": "r²SCAN", "program": "our DFT code", "energy_above_hull_meV_per_atom": 0, "magnetic_order": "none"}, "notes_on_the_results": {"notes": ["The parameters are for atoms at rest. Velocities are for the γ ray of 77.3 keV. The splitting has the sign of eQVzz, for the ground level's tabulated quadrupole moment Q of +547 mb (Stone, IAEA, INDC(NDS)-0833, 2021).", "At Au the isomer shift comes out as +3.18 mm/s.", "By Löwdin's projections in our DFT code, Au's d orbitals hold 9.63 electrons, and dxy + dx²−y² − (dxz + dyz)/2 − dz² is −0.02, with z along the axis of Vzz. These counts move charge from anions to cations, so they compare only between sites with like neighbours, and to about 0.03 electron. A positive imbalance makes Vzz more positive, but uneven p orbitals, which aren't counted, often outweigh it.", "The isomer shift is against a source in Pt, from the density at the nucleus by a straight line that is fitted to the measured shifts of 12 sites. It misses those by nearly a fifth of their range, so the shift isn't given as a value.", "The remaining notes are on the crystal's structure and ground state.", "An estimate puts this formula's other structure higher. It rests on a stored DFT result in VASP's r²SCAN, shifted by a fit to the scale of our DFT code's r²SCAN. Only the shift depends on a structure that a learned potential relaxed."]}, "run_times": {"this_property": ["Our DFT code, r²SCAN single point with electric field gradients (8 atoms, 3,640 k-points): 2.2 min on 4 vCPUs (Intel Xeon).", "Our DFT code, r²SCAN single point with electric field gradients on a coarser k-mesh as a check (8 atoms, 1,760 k-points): 74 s on 4 vCPUs (Intel Xeon).", "Our DFT code, r²SCAN single point (8 atoms, 864 k-points): 30 s on 4 vCPUs (AMD EPYC).", "Together these used 16 vCPU-minutes."]}}